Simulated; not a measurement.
{"formula": "Ba2Si", "space_group": "Pnma", "property": "Seebeck coefficient against doping and temperature", "of": {"carriers": "electrons"}, "method": {"name": "Boltzmann equation at a constant relaxation time, on r²SCAN's bands with spin–orbit coupling", "program": "The DFT code and BoltzTraP2 26.3.1", "known_error": "In our tests on 18 doped crystals with gaps under 1 eV in r²SCAN, it missed 76 measured coefficients by 24 μV/K in the median, and nine in ten by under 100. Our checks add no k-points between the lines that a note describes, so a value can occasionally be off by several times what they show, above all where many bands cross near an edge, as in a supercell."}, "notes": ["The undoped values hang on the gap, and the coefficient above all on the assumption that electrons and holes have the same relaxation time.", "Each mass is that of one parabolic band with as many electrons and the same conductivity or Seebeck coefficient. Those are of the electrons alone, and count the undoped crystal's own among them.", "The values without an axis are for grains of all orientations side by side.", "While one sign of carrier conducts, the coefficient depends on how the relaxation time changes with energy, and not on its length. The second set of values has scattering in proportion to the density of states, which in doped crystals missed measurements by more, nearly always falling short, and sometimes had the wrong sign.", "Doping only moves the Fermi level in the static crystal's bands, which is crude at 10²¹ per cm³. Phonon drag and polarons are left out, and whether the crystal can be so doped or so heated isn't calculated."], "caution": "Some of these results are doubtful; see the notes after them.", "values": {"net_doping_per_cm3": [1e+18, 1e+19, 1e+20, 1e+21], "seebeck_coefficient_microvolt_per_K": {"300 K": [-271, -164, -58, null], "600 K": [-39, -159, -114, -60], "900 K": [-36, -72, -150, -89]}, "seebeck_coefficient_with_scattering_by_density_of_states_microvolt_per_K": {"300 K": [-250, -105, -15, null], "600 K": [-118, -137, -44, 31], "900 K": [-94, -99, -70, 22]}, "seebeck_coefficient_by_axis_microvolt_per_K": {"a": {"300 K": [-304, -159, -51, null], "600 K": [-114, -185, -107, -94], "900 K": [-74, -106, -158, -128]}, "b": {"300 K": [-240, -158, -54, null], "600 K": [12, -126, -105, -33], "900 K": [5, -32, -130, -54]}, "c": {"300 K": [-306, -192, -75, null], "600 K": [-78, -200, -137, null], "900 K": [null, null, -174, null]}}, "conductivity_over_relaxation_time_1e18_per_ohm_m_s": {"300 K": [0.1, 0.78, 5.3, null], "600 K": [0.63, 0.89, 5.0, 27], "900 K": [1.9, 2.0, 4.6, 24]}, "conductivity_over_relaxation_time_by_axis_1e18_per_ohm_m_s": {"a": {"300 K": [0.1, 0.81, 4.9, null], "600 K": [0.52, 0.82, 4.5, 28], "900 K": [1.6, 1.7, 4.2, 27]}, "b": {"300 K": [0.16, 1.1, 7.1, null], "600 K": [1.0, 1.3, 6.5, 27], "900 K": [2.8, 2.9, 5.9, 24]}, "c": {"300 K": [0.046, 0.39, 4.0, null], "600 K": [0.36, 0.54, 3.8, 25], "900 K": [1.3, 1.4, 3.7, 22]}}, "undoped_seebeck_coefficient_microvolt_per_K": {"300 K": -40, "600 K": -17, "900 K": -31}, "undoped_seebeck_coefficient_with_scattering_by_density_of_states_microvolt_per_K": {"300 K": -198, "600 K": -110, "900 K": -93}, "undoped_seebeck_coefficient_by_axis_microvolt_per_K": {"a": {"300 K": -216, "600 K": -96, "900 K": -70}, "b": {"300 K": 47, "600 K": 35, "900 K": 9}, "c": {"300 K": -83, "600 K": -54, "900 K": null}}, "undoped_conductivity_over_relaxation_time_1e18_per_ohm_m_s": {"300 K": 0.053, "600 K": 0.62, "900 K": 1.9}, "undoped_conductivity_over_relaxation_time_by_axis_1e18_per_ohm_m_s": {"a": {"300 K": 0.042, "600 K": 0.5, "900 K": 1.6}, "b": {"300 K": 0.095, "600 K": 1.0, "900 K": 2.8}, "c": {"300 K": 0.022, "600 K": 0.35, "900 K": 1.3}}, "undoped_carriers_of_each_sign_per_cm3": {"300 K": 3.6e+17, "600 K": 5.6e+18, "900 K": 2.4e+19}, "fermi_level_above_the_conduction_band_bottom_eV": {"300 K": [-0.03, 0.04, 0.18, null], "600 K": [-0.05, 0.0, 0.16, 0.49], "900 K": [-0.02, 0.0, 0.12, 0.45]}, "conductivity_mass_in_electron_masses": {"300 K": [0.33, 0.36, 0.53, null], "600 K": [0.43, 0.45, 0.57, 1.1], "900 K": [0.56, 0.57, 0.65, 1.2]}, "seebeck_mass_in_electron_masses": {"300 K": [0.31, 0.33, 0.43, null], "600 K": [0.37, 0.38, 0.46, 1.0], "900 K": [0.46, 0.46, 0.52, 1.1]}, "highest_power_factor_over_relaxation_time_1e10_W_per_m_K2_s": {"300 K": 2.2, "600 K": 9.7, "900 K": 20}, "doping_at_that_power_factor_per_cm3": {"300 K": 2e+19, "600 K": 1e+21, "900 K": 1e+21}, "seebeck_coefficient_at_that_power_factor_microvolt_per_K": {"300 K": -133, "600 K": -60, "900 K": -89}, "with_a_coefficient_of_at_least_100_microvolt_per_K": {"highest_power_factor_over_relaxation_time_1e10_W_per_m_K2_s": {"600 K": 6.5, "900 K": 16}, "doping_at_that_power_factor_per_cm3": {"600 K": 1e+20, "900 K": 5e+20}, "seebeck_coefficient_at_that_power_factor_microvolt_per_K": {"600 K": -101, "900 K": -100}}, "gap_of_these_bands_eV": 0.16}, "structure": {"cell": {"a": 8.465, "b": 5.411, "c": 10.121}, "sites": [["Ba", "4c", 0.0189, 0.25, 0.1715], ["Ba", "4c", 0.1464, 0.25, 0.5835], ["Si", "4c", 0.2492, 0.25, 0.9003]], "relaxed_in": "r²SCAN", "starting_structure": "a calculated one from the Materials Project"}, "ground_state": {"method": "r²SCAN", "program": "dft", "energy_above_hull_meV_per_atom": 0, "magnetic_order": "none"}, "notes_on_the_results": {"notes": ["The undoped crystal's own electrons and holes change the coefficient by 10 μV/K or more up to 10¹⁸ per cm³ at 300 K, up to 10¹⁹ at 600 K and up to 10²⁰ at 900 K, and the second set's often at heavier doping and lower temperature too. Those values hang on the gap, and on giving electrons and holes the same relaxation time. r²SCAN usually makes a gap too narrow. HSE06 gives these bands a gap of 0.32 eV.", "The bands have a gap of 0.16 eV, against a gap of 0.16 eV without spin–orbit coupling.", "Within 0.3 eV of their bottom, the conduction bands have minima at Γ (one valley).", "The sums count the calculated bands' states within 1.2 eV of the band edges, with BoltzTraP2's limit on the Fermi function's argument (fd._FD_XMAX) set to 60. For the second set, our script finds the mean squared velocity at each energy in bins of 0.005 meV, on up to eight randomly shifted k-meshes.", "BoltzTraP2 interpolated the bands from 307 k-points that symmetry leaves distinct, and misses further points near the edges by about 2 meV. The crystal's lattice planes lie up to 10.1 Å apart, so each k-point near a band edge was put on a line of 12 across the zone, at right angles to those planes. As a check, the sums were repeated with lines of half as many, and with a Fourier series that is smoother from one line to the next, and on a coarser mesh of the interpolated bands, each time with other random shifts. That changes the given tables of Seebeck coefficients and conductivities by 5% or less, with a coefficient's size taken as at least 86 μV/K and at most 500. Any that it changes by over 5%, or doesn't give, is null, as is an axis's coefficient wherever its conductivity is. So is any mass or power factor that rests on one, or itself changes by over 10%, or whose best doping isn't settled.", "A Seebeck coefficient is also null where the Fermi level would lie over 0.5 eV beyond the gap, which wasn't calculated.", "The highest power factor is sought among the dopings of 10¹⁷ to 10²¹ per cm³ that give the coefficient the carriers' own sign, and leave the Fermi level within 0.5 eV of the gap. At 600 and 900 K it is still rising at one of those limits. At 600 and 900 K its coefficient is under 100 μV/K in size, so the carriers' own conduction of heat would leave a poor thermoelectric.", "The remaining notes are on the crystal's structure and ground state.", "In r²SCAN, a gap as narrow as this crystal's is often half the real one, or less."]}, "run_times": {"this_property": ["r²SCAN+SOC single point with band energies, 5 runs (12 atoms, 54 k-points): from 17 s (bands at 9 k-points) to 5.9 min (bands at 199 k-points) on 16 vCPUs, summing to 7.8 min.", "BoltzTraP2, band interpolation and Boltzmann transport, 4 runs (12 atoms, 17 bands): from 14 s to 35 s (both of those: 307 irreducible k-points) on 4 vCPUs (AMD EPYC), summing to 88 s.", "BoltzTraP2, band interpolation and search for valleys (12 atoms, 17 bands, 114 irreducible k-points): 4 s on 4 vCPUs (AMD EPYC).", "Together these used 2.2 vCPU-hours."]}}